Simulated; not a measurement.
{"formula": "HoNbO4", "space_group": "C2/c", "property": "band gap under pressure", "method": {"name": "r²SCAN, from cells of slightly less and more volume with the shape and atoms relaxed, at 0 K", "program": "our DFT code", "known_error": "In our tests of r²SCAN on nine mostly stiff crystals without moments, the gap's dE/d ln V was on average 1.0 eV from the measured one and its dE/dP 7 meV per GPa, though a soft crystal's error per GPa can be many times that; none of those tests used our PAW files with 4f in the core."}, "notes": ["With 4f held in the core, the band edges are those of the other electrons, and the real crystal may have a 4f level between them.", "The remaining notes are on the crystal's structure and ground state.", "Ho is calculated as trivalent, with its 4f electrons held in the core, so their moment and levels are left out. Its PAW file is pslibrary's, regenerated with an added f projector that was set by agreement with VASP.", "The gap in r²SCAN is usually too narrow, but the 4f levels that are left out, above all Pr's and Tb's, can really lie inside a wide gap, and make the real one narrower still."], "caution": "Some of these results are doubtful; see the notes after them.", "values": {"gap_slope_with_pressure_meV_per_GPa": -4.2, "gap_slope_with_log_volume_eV": 0.66, "least_direct_gap_slope_with_log_volume_eV": null, "hydrostatic_bulk_modulus_GPa": 156}, "measured": ["Measured: bulk modulus 185 GPa (fergusonite, monoclinic, 300 K, high-pressure powder XRD)."], "structure": {"cell": {"a": 7.057, "b": 10.915, "c": 5.078, "beta": 131.96}, "sites": [["Ho", "4e", 0, 0.1283, 0.25], ["Nb", "4e", 0, 0.6088, 0.25], ["O", "8f", 0.162, 0.2888, 0.662], ["O", "8f", 0.2484, 0.4677, 0.2034]], "relaxed_in": "r²SCAN", "starting_structure": "a calculated one from the Materials Project"}, "ground_state": {"method": "r²SCAN", "program": "our DFT code", "energy_above_hull_meV_per_atom": 0, "band_gap_eV": 4.14, "magnetic_order_without_4f_moments": "none"}, "notes_on_the_results": {"notes": ["With 2% less and more volume (steps of 0.02 in ln V), and the shape and atoms relaxed, the pressure changes by +3.29 and −2.96 GPa, which is a bulk modulus of 156 GPa. Each 1% of volume changes a by 0.36%, b by 0.44% and c by 0.29%, and the angles too.", "The r²SCAN gap changes by −10 meV when squeezed and by +16 meV when stretched, so dE/d ln V is 0.66 eV and dE/dP is −4.2 meV per GPa. The two sides differ, so that slope is rough.", "The least direct gap changes by −3 meV when squeezed and by −22 meV when stretched. Those make no single slope. The squeezed side alone gives a dE/d ln V of 0.16 eV and the stretched side −1.10, and neither counts as a result.", "A slope of under 1 eV in the volume is within the method's error, so even its sign is unsure."]}, "run_times": {"this_property": ["Our DFT code, r²SCAN relaxation in a fixed cell, 9 runs (12 atoms, 288 k-points): from 9 s (1 step) to 25 s (5 steps) on 16 vCPUs (AMD EPYC), summing to 2.6 min.", "Our DFT code, r²SCAN single point with band energies, 3 runs (12 atoms, bands at 47 k-points): from 13 s (60 k-points) to 18 s (75 k-points) on 4 vCPUs (AMD EPYC), summing to 49 s.", "Together these used 46 vCPU-minutes."]}}